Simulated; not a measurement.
{"formula": "Al9Si2O16(BO3)", "space_group": "Cm", "property": "Bader charges", "method": {"name": "r²SCAN, with Bader's analysis of the density", "program": "our DFT code", "known_error": "In our tests on over 100 crystals, our DFT code's and VASP's mean charges of an element differed by 0.01 e in the median, and by about 0.3 e at most, in perchlorates, where our DFT code's match a calculation with all the electrons."}, "notes": ["A Bader charge is not an oxidation state: in a salt it's usually smaller, and in an alloy it also counts how the atoms share the space.", "Our own script averages the atoms' charges, and gives any maximum of the density on a bond between two like atoms of a non-metal or metalloid to those atoms.", "The remaining notes are on the crystal's structure and ground state.", "The gap in r²SCAN is typically 20 to 30% too narrow, by our tests."], "values": {"mean_charges_e": {"Al": 2.59, "Si": 3.34, "B": 2.43, "O": -1.71}, "mean_basin_volumes_Å3": {"Al": 3.4, "Si": 2.8, "B": 1.6, "O": 15.0}}, "structure": {"cell": {"a": 14.981, "b": 5.745, "c": 7.605, "beta": 92.49}, "sites": [["Al", "2a", 0, 0, 0], ["Al", "2a", 0.0448, 0, 0.6464], ["Al", "2a", 0.1971, 0, 0.9845], ["Al", "2a", 0.309, 0, 0.4632], ["Al", "2a", 0.5414, 0, 0.643], ["Al", "4b", 0.1243, 0.2432, 0.3139], ["Al", "4b", 0.3637, 0.2472, 0.7969], ["Si", "2a", 0.4507, 0, 0.1424], ["Si", "2a", 0.6962, 0, 0.9706], ["B", "2a", 0.7701, 0, 0.5111], ["O", "2a", 0.0599, 0, 0.2047], ["O", "2a", 0.0966, 0, 0.8592], ["O", "2a", 0.197, 0, 0.3887], ["O", "2a", 0.2909, 0, 0.8582], ["O", "2a", 0.3799, 0, 0.2914], ["O", "2a", 0.4264, 0, 0.6912], ["O", "2a", 0.5539, 0, 0.2223], ["O", "2a", 0.6158, 0, 0.8258], ["O", "2a", 0.696, 0, 0.4016], ["O", "2a", 0.7934, 0, 0.8804], ["O", "2a", 0.9412, 0, 0.7556], ["O", "4b", 0.0603, 0.2471, 0.5225], ["O", "4b", 0.1942, 0.269, 0.0966], ["O", "4b", 0.308, 0.2905, 0.5681], ["O", "4b", 0.4374, 0.23, 0.0128]], "relaxed_in": "r²SCAN", "starting_structure": "a calculated one from the Materials Project"}, "ground_state": {"method": "r²SCAN", "program": "our DFT code", "energy_above_hull_meV_per_atom": 12, "magnetic_order": "none"}, "run_times": {"this_property": ["Our DFT code, r²SCAN single point with Bader charges (31 atoms, 120 k-points): 16 s on 16 vCPUs (AMD EPYC)."]}}